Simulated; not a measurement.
{"subject": "GaSb with Sn on 3.12% of the Ga sites (5.5×10²⁰ cm⁻³)", "series": ["Dopants on 3.12% of the Ga sites of GaSb (5.5×10²⁰ cm⁻³)", "Sn on Ga in GaSb"], "host": {"name": "GaSb", "space_group": "F-43m", "conventional_vectors_ang": {"a": [0.0, 0.0, -6.105], "b": [0.0, 6.105, 0.0], "c": [6.105, 0.0, 0.0]}, "about": "Its lattice was relaxed beforehand in our DFT code, with r²SCAN+rVV10.", "conduction_edge_at": "Γ", "valence_edge_at": "Γ"}, "cell": {"about": "One neutral dopant in a periodic cell with the undoped lattice, so the dopants form an ordered array, all of them substitutional, with no pairs, clusters or compensating defects. It doesn't show whether so much can be dissolved, or how much of it would be active in a real sample. In particular, one neutral dopant can't form a negative DX centre by taking another's electron.", "formula": "Ga31Sb32Sn", "nearest_dopants_apart_ang": 12.2, "vectors_ang": [[12.209, 0.0, 0.0], [0.0, 12.209, 0.0], [0.0, 0.0, 12.209]]}, "structure": {"method": "r²SCAN in VASP 6.6.1 (our patched build), on a k-mesh of 3×3×3, through Γ, with our own optimiser. PBEsol first relaxed 6 starts with no symmetry in a cell of 64 atoms: the dopant on its site, with its neighbours moved out or in, with a bond broken in either of two ways, and shaken. r²SCAN then relaxed the lowest few there, each with the symmetry that it nearly had, and the best once more with no symmetry and a bond stretched. A form with less symmetry is taken only if it's lower by about 0.03 eV. In r²SCAN, a dopant whose valence differs from the replaced atom's began with a moment, and unless one is given lost it, or was lower without it. A hybrid's own relaxation, which wasn't run, might trap a carrier that this leaves free.", "site": "Ga site, beside 4 Sb", "point_group": "-43m", "keeps_the_site's_symmetry": true, "dopant's_move_ang": 0.0, "bonds_ang": ["Sb 2.806", "Sb 2.806", "Sb 2.806", "Sb 2.806"], "the_replaced_atom's_bonds_ang": ["Sb 2.643", "Sb 2.643", "Sb 2.643", "Sb 2.643"], "atoms_near_the_dopant_ang": ["Sn 0.000 0.000 0.000", "Sb 1.620 -1.620 -1.620", "Sb 1.620 1.620 1.620", "Sb -1.620 -1.620 1.620", "Sb -1.620 1.620 -1.620"]}, "lattice_strain": {"method": "r²SCAN in VASP 6.6.1 (our patched build): the doped cell's stress, less the undoped cell's and corrected for the plane waves' cutoff and the forces left on its atoms, over the host's stiffness. This is the strain that would free the cell, to first order, averaged over the dopant's orientations. It includes the free carriers' own effect. The bands below are at the undoped lattice, and the gap's further change is the undoped host's under this strain, in r²SCAN.", "known_error": "Against measured lattices, for 17 dopants in Si, Ge, diamond, GaAs, GaSb and two oxides, the median error in the strain over the dopants' density was 0.25 Å³, or 9%, with every sign right, which passed our check. In those oxides, Nb's in SrTiO₃ was 1% too large, and Sn's in In₂O₃ 37% too small. It has no layered host. ", "mean_linear_strain_percent": 0.377, "linear_strain_over_the_dopants'_density_ang3": 6.87, "gap's_further_change_eV": -0.086}, "bands": {"method": "Each method is a self-consistent run in VASP 6.6.1 (our patched build) on the structure above, with a Gaussian smearing of 0.08 eV and no spin–orbit coupling. Our own script unfolds its orbitals by projecting them on the host's Bloch states. A doped cell's band edge is where most of the weight of the host's edge state has gone, so the dopant's own states may lie in the gap beyond it. Where the dopant splits degenerate states, an edge or valley is the mean of those that fold onto one k-point of the cell. Changes are from the same cell with no dopant, and an edge's own shift is against the mean potential at the cores of the host's atoms beyond the dopant's neighbours. A share on an atom is that of the weight within all the atoms' spheres. Carriers count as free where over half of their orbital (or 35%, if that gives a whole number of them) lies on the host's few states nearest the edge, or nearly all on its nearest dozen, and the edge itself holds some. Two filled orbitals that share one such state evenly count as one. The plane waves reach 430 eV, with the PAW files Ga_d_GW, Sb_GW and Sn_d. The undoped host's Fermi surface for that many carriers comes from fine k-meshes of its primitive cell, in the same method, at 0 K, and gives the rigid bands' values. The unfolded band's shift and slope at 4 pairs of k-points then give the values with the dopant, and those with the same carriers in a uniform background in its place. Those points lie away from the array's Bragg planes, on HSE06's surface for the nearest of 0.5, 1, 2 or 3 carriers in the cell. An ordered array also slows an orbital just by mixing in the host's states that it folds nearby, as a random alloy wouldn't. So the slope is divided by that which the same mixture of up to 14 of the nearest would have in the rigid bands. The Fermi level and the edges keep the array's repulsion between those states, except among nearly level ones, whose mean is taken. The optical mass is ne²/ε₀ωp², with ωp unscreened, so a measured plasma edge lies lower by about √ε∞. It has no enhancement by phonons. None of these functionals has the carriers' dynamical screening, which narrows a real doped crystal's gap, and only the hybrid has part of their exchange. The absorption edge is the lowest vertical transition that the carriers don't block, whether or not it's allowed, with no excitons or band tails. The band that holds no carriers is taken to shift as its edge does. The array folds host states near the conduction edge onto each other, and the dopant's self-consistent potential mixes them. The scattering potential is the root-mean-square matrix element between those that first become nearly level, about 0.14 eV from the edge and 0.89 Å⁻¹ apart, times the cell's volume. Where a second band is nearly level at the same wavevector, the mean includes the element with it too, which may be zero by symmetry. In the Born approximation the rate of scattering between them goes as its square. It isn't a mobility, and says nothing of scattering between other states. It's left out where the dopant mixes them strongly with further levels.", "known_error": "The masses missed our check against measured plasma energies: for 10 pairs of host and dopant, HSE06's median error was 32%, and the meta-GGAs' 19 to 34%. In HSE06, Mo in In₂O₃ got no mass, and counts as a miss. P in Ge was within 1%, Sn in In₂O₃ about 10% too light, C in GaAs 45% too heavy, and Nb in SrTiO₃ 65% too light. Two labs' masses for Al in ZnO themselves differ by a factor of 1.8. The rise of the absorption edge, or of the Fermi level over the valence edge, missed our check: for 10 donors in oxides and GaN, HSE06's was always above the measured one, by a median of 0.24 eV, or 82%, and the meta-GGAs' by 0.23 to 0.29 eV. It had the right order in 39 of the 41 pairs of one lab's samples that differ by over 0.05 eV. The gap's narrowing by carriers missed our check: for Si in β-Ga₂O₃ and Zn in GaAs, HSE06 gave only about 12% of that inferred from measurements, and the meta-GGAs about 5%. In our tests on F in ZnO and Al in Si, a cutoff of 620 eV with finer grids moved the meta-GGAs' change of gap, Fermi level and mass by at most 1%. For Al in 54 atoms of Si, a finer k-mesh moved HSE06's by 3%, 1% and under 1%. The array's shape matters. For 147 dopants in two shapes of cell, scaled to one concentration, r²SCAN's change of gap differed by a median of 0.012 eV (28% of it), and for one in ten by over 0.04 eV, or more than its own size. Between two shapes of cell, for 120 donors and acceptors in r²SCAN, the dopant's effect on the Fermi level differed by a median of 0.006 eV (2% of its depth), and for one in ten by over 0.04 eV (9%). Its effect on the mass differed by under 4% of the mass for nine in ten. ", "r²SCAN, a meta-GGA": {"k_mesh": "5×5×5, through Γ", "spin": "It was run without spin.", "outcome": "Each dopant gives 1 free electron to the host's conduction band, or 5.5×10²⁰ cm⁻³.", "gap_change_eV": -0.006, "conduction_edge": {"shift_eV": -0.046, "weight_kept_percent": 99, "on_the_dopant_percent": 5.0, "split_between": [{"shift_eV": -0.06, "weight_percent": 85}, {"shift_eV": 0.038, "weight_percent": 14}]}, "valence_edge": {"shift_eV": -0.04, "weight_kept_percent": 99, "on_the_dopant_percent": 0.8}, "next_valleys": [{"band": "conduction", "at": "L", "from_the_edge_when_undoped_eV": 0.194, "change_eV": -0.016}, {"band": "conduction", "at": "0.81 of the way from Γ to X", "from_the_edge_when_undoped_eV": 0.557, "change_eV": -0.016}], "free_electrons": {"with_the_dopant": {"fermi_level_above_the_conduction_edge_eV": 0.514, "fermi_level_above_the_valence_edge_eV": 1.014, "absorption_edge's_rise_eV": 0.53, "optical_mass_in_electron_masses": 0.172, "unscreened_plasma_energy_eV": 2.1}, "undoped_in_a_uniform_background": {"gap_change_eV": 0.0, "fermi_level_above_the_conduction_edge_eV": 0.539, "absorption_edge's_rise_eV": 0.561, "optical_mass_in_electron_masses": 0.169, "unscreened_plasma_energy_eV": 2.12}, "undoped_with_rigid_bands": {"fermi_level_above_the_conduction_edge_eV": 0.544, "absorption_edge's_rise_eV": 0.566, "optical_mass_in_electron_masses": 0.169, "unscreened_plasma_energy_eV": 2.12}, "rigid_bands'_change_with_spin_orbit_coupling": {"fermi_level's_depth_eV": -0.003, "optical_mass_percent": 1}}, "band_at_the_fermi_surface": {"slope_over_the_undoped_band's": 0.99, "at_each_pair_of_k_points": [0.98, 0.99, 0.99, 0.99], "with_only_the_seven_nearest_put_down_to_the_array": 0.97, "with_the_array's_own_slowing": 0.95, "weight_kept_percent": 91, "on_the_dopant_percent": 4.9, "mostly_in_its_shell": "s", "on_the_replaced_atom_when_undoped_percent": 1.5}, "scattering_potential_for_electrons_eV_ang3": 30.0}, "TASK, a meta-GGA made for band gaps": {"k_mesh": "5×5×5, through Γ", "spin": "It was run without spin.", "outcome": "Each dopant gives 1 free electron to the host's conduction band, or 5.5×10²⁰ cm⁻³.", "gap_change_eV": -0.017, "conduction_edge": {"shift_eV": -0.05, "weight_kept_percent": 99, "on_the_dopant_percent": 6.0, "split_between": [{"shift_eV": -0.083, "weight_percent": 70}, {"shift_eV": 0.03, "weight_percent": 29}]}, "valence_edge": {"shift_eV": -0.033, "weight_kept_percent": 100, "on_the_dopant_percent": 0.8}, "next_valleys": [{"band": "conduction", "at": "L", "from_the_edge_when_undoped_eV": 0.225, "change_eV": -0.02}, {"band": "conduction", "at": "0.81 of the way from Γ to X", "from_the_edge_when_undoped_eV": 0.684, "change_eV": -0.023}], "free_electrons": {"with_the_dopant": {"fermi_level_above_the_conduction_edge_eV": 0.497, "fermi_level_above_the_valence_edge_eV": 1.372, "absorption_edge's_rise_eV": 0.512, "optical_mass_in_electron_masses": 0.181, "unscreened_plasma_energy_eV": 2.04}, "undoped_in_a_uniform_background": {"gap_change_eV": -0.005, "fermi_level_above_the_conduction_edge_eV": 0.54, "absorption_edge's_rise_eV": 0.568, "optical_mass_in_electron_masses": 0.174, "unscreened_plasma_energy_eV": 2.09}, "undoped_with_rigid_bands": {"fermi_level_above_the_conduction_edge_eV": 0.546, "absorption_edge's_rise_eV": 0.579, "optical_mass_in_electron_masses": 0.174, "unscreened_plasma_energy_eV": 2.08, "states_at_the_fermi_level_per_eV_cm3": 2.8e+21}}, "band_at_the_fermi_surface": {"slope_over_the_undoped_band's": 0.96, "at_each_pair_of_k_points": [0.96, 0.96, 0.96, 0.97], "with_only_the_seven_nearest_put_down_to_the_array": 0.94, "with_the_array's_own_slowing": 0.89, "weight_kept_percent": 82, "on_the_dopant_percent": 6.8, "mostly_in_its_shell": "s", "on_the_replaced_atom_when_undoped_percent": 1.5}, "scattering_potential_for_electrons_eV_ang3": 46.0}, "LAK, a meta-GGA made for gaps and bonding": {"k_mesh": "5×5×5, through Γ", "spin": "It was run without spin.", "outcome": "Each dopant gives 1 free electron to the host's conduction band, or 5.5×10²⁰ cm⁻³.", "gap_change_eV": -0.014, "conduction_edge": {"shift_eV": -0.052, "weight_kept_percent": 99, "on_the_dopant_percent": 5.4, "split_between": [{"shift_eV": -0.086, "weight_percent": 53}, {"shift_eV": -0.012, "weight_percent": 45}]}, "valence_edge": {"shift_eV": -0.038, "weight_kept_percent": 100, "on_the_dopant_percent": 0.8}, "next_valleys": [{"band": "conduction", "at": "L", "from_the_edge_when_undoped_eV": 0.126, "change_eV": -0.011}, {"band": "conduction", "at": "0.81 of the way from Γ to X", "from_the_edge_when_undoped_eV": 0.455, "change_eV": -0.007}], "free_electrons": {"with_the_dopant": {"fermi_level_above_the_conduction_edge_eV": 0.436, "fermi_level_above_the_valence_edge_eV": 1.184, "absorption_edge's_rise_eV": 0.444, "optical_mass_in_electron_masses": 0.18, "unscreened_plasma_energy_eV": 2.05}, "undoped_in_a_uniform_background": {"gap_change_eV": -0.005, "fermi_level_above_the_conduction_edge_eV": 0.462, "absorption_edge's_rise_eV": 0.479, "optical_mass_in_electron_masses": 0.176, "unscreened_plasma_energy_eV": 2.07}, "undoped_with_rigid_bands": {"fermi_level_above_the_conduction_edge_eV": 0.464, "absorption_edge's_rise_eV": 0.486, "optical_mass_in_electron_masses": 0.177, "unscreened_plasma_energy_eV": 2.07, "states_at_the_fermi_level_per_eV_cm3": 3.2e+21}}, "band_at_the_fermi_surface": {"slope_over_the_undoped_band's": 0.98, "at_each_pair_of_k_points": [0.98, 0.98, 0.98, 0.98], "with_only_the_seven_nearest_put_down_to_the_array": 0.97, "with_the_array's_own_slowing": 0.94, "weight_kept_percent": 89, "on_the_dopant_percent": 5.3, "mostly_in_its_shell": "s", "on_the_replaced_atom_when_undoped_percent": 1.5}, "scattering_potential_for_electrons_eV_ang3": 32.0}, "no_result": {"HSE06": "It wasn't run in this cell."}}, "run_times": ["PBEsol relaxation of a doped cell in VASP, 6 runs (64 atoms): 83 to 238 s each on 16 vCPUs (AMD EPYC, Intel Xeon).", "r²SCAN relaxation of a doped cell in VASP, 2 runs (64 atoms): 585 to 5,033 s each on 32 vCPUs (AMD EPYC, Intel Xeon).", "r²SCAN bands of the doped cell in VASP (64 atoms): 1,397 s on 32 vCPUs (AMD EPYC).", "r²SCAN stress of the doped cell in VASP (64 atoms): 1,015 s on 32 vCPUs (Intel Xeon).", "r²SCAN stress of the undoped cell in VASP (64 atoms): 1,330 s on 32 vCPUs (Intel Xeon).", "r²SCAN bands of the undoped cell in VASP (64 atoms): 1,510 s on 32 vCPUs (AMD EPYC).", "r²SCAN bands of the undoped cell with carriers in a uniform background in VASP (64 atoms): 1,366 s on 32 vCPUs (AMD EPYC).", "TASK bands of the doped cell in VASP (64 atoms): 2,161 s on 32 vCPUs (AMD EPYC).", "TASK bands of the undoped cell in VASP (64 atoms): 1,824 s on 32 vCPUs (AMD EPYC).", "TASK bands of the undoped cell with carriers in a uniform background in VASP (64 atoms): 2,585 s on 32 vCPUs (Intel Xeon).", "LAK bands of the doped cell in VASP (64 atoms): 1,358 s on 32 vCPUs (AMD EPYC).", "LAK bands of the undoped cell in VASP (64 atoms): 1,445 s on 32 vCPUs (Intel Xeon).", "LAK bands of the undoped cell with carriers in a uniform background in VASP (64 atoms): 1,053 s on 32 vCPUs (Intel Xeon)."]}